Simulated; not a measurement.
{"formula": "AlSb", "space_group": "F-43m", "property": "the elastic constants, and the bulk, shear and Young's moduli, in a hybrid", "method": {"name": "small strains in a hybrid, starting from the crystal as relaxed in r²SCANh", "program": "dft", "run_in": "r²SCANh", "as_run": ["The DFT code strained the relaxed crystal in r²SCANh. Its stresses are corrected for a coarse k-mesh by runs of r²SCAN."], "in_general": "The crystal is strained slightly along each independent direction, in the hybrid that relaxed it and its own magnetic order. Each cell's atoms are relaxed on a coarse k-mesh, and r²SCAN's change of stress on a fine one corrects for that, except in a magnetic or correlated insulator, or where a strain nearly closes r²SCAN's gap. The moduli are Hill's means at 0 K. The DFT code relaxes the crystal and each strained cell's atoms, and gives the stresses. Our own scripts combine them and fit the constants."}, "notes": ["The DFT code strained the relaxed crystal in r²SCANh. Its stresses are corrected for a coarse k-mesh by runs of r²SCAN."], "structure": {"cell": {"a": 6.165}, "sites": [["Al", "4a", 0, 0, 0], ["Sb", "4c", 0.25, 0.25, 0.25]], "relaxed_in": "r²SCANh", "starting_structure": "a measured one from the Crystallography Open Database"}, "values": {"bulk_modulus_in_GPa": 57, "shear_modulus_in_GPa": 34, "Young's_modulus_in_GPa": 84}, "notes_on_the_results": {"notes": ["Elastic constants in GPa (atoms relaxed under strains of about 1%): C₁₁ = 88.8, C₁₂ = 41.6, C₄₄ = 42.8.", "A polycrystal, by Hill's mean: bulk modulus 57.4 GPa, shear modulus 33.7 GPa, Young's modulus 84.5 GPa, Poisson's ratio 0.25.", "Held at the hybrid's lattice and not its own, and with its atoms relaxed, r²SCAN gives a bulk modulus of 57.2 GPa and a shear modulus of 32.7 GPa."]}, "run_times": {"this_calculation": ["r²SCAN relaxation in a fixed cell for the elastic constants, 3 runs (2 atoms, 7×7×7 k-mesh): from 4 s (1 step) to 16 s (3 steps) on 4 vCPUs (AMD EPYC), summing to 36 s.", "r²SCANh relaxation in a fixed cell for the elastic constants, 2 runs (2 atoms, 5×5×5 k-mesh, 3 steps): 18 to 45 s each on 16 vCPUs (AMD EPYC).", "r²SCAN single point for the elastic constants, 4 runs (2 atoms): from 2 s (5×5×5 k-mesh) to 3 s (7×7×7 k-mesh) on 4 vCPUs (AMD EPYC), summing to 10 s.", "Together these used 20 vCPU-minutes."]}}